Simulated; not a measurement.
{"formula": "RuN2", "space_group": "Pnnm", "property": "surface energy and work function", "of": {"face": "(0 1 0)", "termination": "N, with Ru at 0.45 Å beneath it as cut"}, "method": {"name": "r²SCAN on a slab", "program": "dft", "known_error": "In our r²SCAN tests, work functions were 0.2 eV too low on average and up to 0.7 (37 faces of 16 crystals), and five elements' mean surface energies within 21% of measurement; compounds' are untested."}, "notes": ["The surface stress is rough: in our test on one face of a metal, it went from 0.8 to 1.9 N/m with the mesh and the thickness.", "The cut breaks 18.2 Ru–N (2.06 Å) bonds per nm², for the two new faces together.", "The slab is bare and stoichiometric. A learned potential (PET-OMat) chose its cut and starting positions, from which r²SCAN relaxed it. A reconstruction may have been missed, and no other thickness was tried."], "structure": {"cell": {"a": 4.065, "b": 4.889, "c": 2.71}, "sites": [["Ru", "2a", 0, 0, 0], ["N", "4g", 0.1218, 0.409, 0]], "relaxed_in": "r²SCAN", "starting_structure": "a calculated one from the Open Quantum Materials Database", "slab": {"atoms": 36, "thickness_A": 14.7, "surface_cell": {"a": 4.07, "b": 5.42, "gamma": 90.0}}}, "values": {"surface_energy_J_per_m2": 1.6, "work_function_eV": 4.2, "tensile_surface_stress_averaged_over_directions_N_per_m": -4.1, "outer_atoms_move_out_from_slab_middle_A": {"N": {"least": -0.5, "greatest": -0.03}}}, "ground_state": {"method": "r²SCAN", "program": "dft", "energy_above_hull_meV_per_atom": 270, "magnetic_order": "none"}, "notes_on_the_results": {"notes": ["Relaxing doubles the face's cell."]}, "run_times": {"this_property": ["The learned potential PET-OMat, first guess at the structure, which DFT may not use (6 atoms): 10 s on 4 vCPUs (AMD EPYC).", "The learned potential PET-OMat, screening and relaxations of candidate slabs, 3 runs (at most 112 atoms): from 39 s (1 face) to 4.5 min (12 faces) on 16 vCPUs, summing to 6.3 min.", "r²SCAN relaxation in a fixed cell (30 atoms, 64 k-points, cell with vacuum, 8 steps): 59 s on 4 vCPUs (AMD EPYC 9R45).", "r²SCAN relaxation in a fixed cell, 2 runs (cell with vacuum): 56 s (30 atoms, 84 k-points, 8 steps) and 74 s (36 atoms, 63 k-points, 10 steps) on 16 vCPUs (AMD EPYC).", "r²SCAN single point (30 atoms, 144 k-points, cell with vacuum): 3 s on one H100 GPU.", "r²SCAN single point, 2 runs (6 atoms): 30 s (3,780 k-points) and 36 s (4,176 k-points) on 4 vCPUs (Intel Xeon).", "r²SCAN single point, 3 runs: from 14 s (12 atoms, 1,960 k-points) to 77 s (36 atoms, 140 k-points, cell with vacuum) on 16 vCPUs (AMD EPYC), summing to 2.2 min.", "Together these used 3.0 vCPU-hours and 3 s of an H100.", "These runs were for 3 cuts of its faces together."]}}